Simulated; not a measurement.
{"formula": "ZnSiAsP", "space_group": "Cc", "property": "phonon spectrum", "method": {"name": "harmonic phonons by finite displacements in r²SCAN", "program": "The DFT code for the forces and phonopy 4.13 for the dynamical matrices, with our own scripts for the force constants, their interpolation and the sums", "known_error": "In our tests of r²SCAN on insulators without moments, the highest optical frequency at Γ, without any longitudinal shift, was typically 1.3% from the measured one (91 crystals) and the entropy at 298 K 1.2% (62), with nine in ten within about 6 and 4%, but one soft polar mode was 30% too low. Those tests had phonopy's usual interpolation, and not this one, which hasn't been tested against measurement. It's least sure for the softest sound waves, which it can make too stiff or too soft, and so for the displacements, above all in layers, chains or molecules."}, "notes": ["The force constants are from frozen waves at 6 distinct wavevectors, on a superlattice that is at least 10 Å across.", "The LO–TO splitting is from Born charges and ε∞ found by perturbation theory with r²SCAN.", "The optical frequencies at Γ are without the shift of the longitudinal modes.", "The sums over the modes are given whether or not the crystal survives to each temperature, and leave out anharmonicity and thermal expansion.", "An instability between the calculated wavevectors could be missed, as could a weak one to a uniform strain.", "The Debye temperature is that of a Debye spectrum with the same mean frequency, and can lie far from the usual one, which rests on the sound waves.", "Wavevectors q are in the reciprocal axes of the conventional cell. After ≡ comes the shortest equivalent one.", "The remaining notes are on the crystal's structure and ground state.", "The gap in r²SCAN is typically 20 to 30% too narrow, by our tests."], "values": {"has_imaginary_modes": false, "highest_frequency_cm-1": 495, "optical_frequencies_at_gamma_cm-1": [93, 94, 125, 130, 155, 166, 212, 215, 223, 238, 281, 288, 301, 329, 332, 390, 400, 431, 443, 460, 477], "highest_longitudinal_frequency_at_gamma_cm-1": 495, "frequencies_at_zone_boundary_cm-1": {"q = (1, 0, 0) ≡ (0, 1, 0)": [72, 80, 81, 83, 91, 101, 131, 161, 185, 206, 220, 224, 234, 253, 311, 317, 320, 333, 395, 404, 439, 454, 464, 479], "q = (1, 0, 1/2)": [75, 75, 82, 82, 98, 98, 140, 140, 198, 198, 230, 230, 244, 244, 302, 302, 330, 330, 403, 403, 445, 445, 472, 472], "q = (0, 0, 1/2)": [78, 78, 89, 89, 106, 106, 123, 123, 190, 190, 225, 225, 238, 238, 311, 311, 327, 327, 399, 399, 457, 457, 476, 476], "q = (1/2, 1/2, 0)": [80, 91, 97, 108, 110, 125, 144, 158, 163, 183, 208, 212, 229, 276, 299, 302, 325, 328, 392, 395, 436, 446, 468, 479], "q = (1/2, 1/2, 1/2)": [82, 85, 98, 106, 111, 129, 142, 149, 182, 190, 214, 216, 229, 246, 299, 304, 324, 330, 387, 392, 444, 455, 468, 475]}, "dispersion_cm-1": {"(ζ, 0, 0)": {"ζ = 0": [0, 0, 0, 93, 94, 125, 130, 155, 167, 214, 215, 223, 238, 281, 288, 301, 329, 336, 397, 400, 443, 444, 460, 478], "ζ = 1/4*": [42, 43, 80, 92, 99, 119, 124, 153, 164, 209, 213, 223, 235, 283, 289, 303, 327, 333, 397, 400, 443, 444, 461, 478], "ζ = 1/2*": [68, 68, 90, 100, 111, 116, 141, 150, 159, 204, 209, 220, 233, 273, 302, 305, 326, 330, 398, 398, 443, 445, 464, 478], "ζ = 3/4*": [73, 78, 87, 95, 103, 104, 125, 156, 188, 205, 209, 222, 234, 261, 310, 311, 320, 333, 396, 401, 441, 450, 465, 478], "ζ = 1": [72, 80, 81, 83, 91, 101, 131, 161, 185, 206, 220, 224, 234, 253, 311, 317, 320, 333, 395, 404, 439, 454, 464, 479]}, "(0, ζ, 0)": {"ζ = 0": [0, 0, 0, 93, 94, 125, 130, 156, 166, 212, 218, 225, 238, 281, 288, 301, 332, 332, 390, 402, 431, 444, 476, 477], "ζ = 1/4*": [33, 41, 63, 91, 101, 121, 131, 151, 169, 206, 216, 225, 236, 282, 288, 301, 331, 331, 389, 400, 432, 444, 473, 478], "ζ = 1/2*": [60, 74, 88, 95, 114, 122, 127, 138, 170, 202, 216, 225, 232, 272, 297, 307, 327, 331, 390, 398, 434, 447, 470, 478], "ζ = 3/4*": [75, 81, 85, 92, 99, 109, 124, 164, 168, 208, 219, 224, 231, 260, 306, 315, 322, 332, 393, 402, 437, 452, 466, 478], "ζ = 1": [72, 80, 81, 83, 91, 101, 131, 161, 185, 206, 220, 224, 234, 253, 311, 317, 320, 333, 395, 404, 439, 454, 464, 479]}, "(0, 0, ζ)": {"ζ = 0": [0, 0, 0, 93, 94, 125, 130, 155, 166, 212, 215, 223, 241, 281, 288, 301, 329, 336, 398, 400, 434, 443, 460, 487], "ζ = 1/8*": [29, 29, 44, 92, 93, 123, 128, 150, 162, 215, 217, 223, 240, 278, 284, 306, 328, 336, 398, 400, 437, 445, 461, 487], "ζ = 1/4*": [55, 55, 80, 90, 95, 116, 123, 140, 156, 220, 220, 224, 239, 261, 292, 313, 326, 334, 398, 400, 444, 450, 465, 485], "ζ = 3/8*": [73, 73, 88, 88, 103, 109, 123, 130, 164, 214, 224, 224, 238, 244, 302, 315, 324, 331, 398, 399, 452, 456, 471, 481], "ζ = 1/2": [78, 78, 89, 89, 106, 106, 123, 123, 190, 190, 225, 225, 238, 238, 311, 311, 327, 327, 399, 399, 457, 457, 476, 476]}}, "density_of_states": {"bin_width_cm-1": 25, "percent_of_modes": [0, 0, 3, 13, 9, 6, 4, 3, 10, 7, 2, 3, 8, 6, 0, 7, 1, 6, 7, 4]}, "mean_frequency_cm-1": 251, "mean_frequency_by_element_cm-1": {"Zn": 154, "Si": 350, "As": 187, "P": 314}, "debye_temperature_of_the_mean_frequency_K": 482, "widest_gap_cm-1": 50, "branch_groups": [{"branches": 18, "range_cm-1": [0, 337], "kinetic_energy_percent": {"Zn": 33, "As": 31, "P": 24, "Si": 12}}, {"branches": 2, "range_cm-1": [387, 407], "kinetic_energy_percent": {"Si": 79, "As": 16}}, {"branches": 4, "range_cm-1": [431, 495], "kinetic_energy_percent": {"Si": 58, "P": 40}}], "zero_point_energy_meV_per_atom": 46.8, "vibrational_free_energy_meV_per_atom": {"50 K": 46, "100 K": 44, "200 K": 31, "298 K": 8, "600 K": -101, "1000 K": -304}, "vibrational_entropy_J_per_K_mol_atoms": {"50 K": 2.2, "100 K": 7.6, "200 K": 18.0, "298 K": 26.1, "600 K": 42.2, "1000 K": 54.6}, "isochoric_heat_capacity_J_per_K_mol_atoms": {"50 K": 4.8, "100 K": 11.2, "200 K": 18.7, "298 K": 21.6, "600 K": 24.0, "1000 K": 24.6}, "isochoric_specific_heat_at_298_K_J_per_g_K": 0.434, "mean_on_site_force_constant_N_per_m": {"Zn": 114, "Si": 229, "As": 191, "P": 205}, "rms_displacement_along_one_axis_at_298_K_Å": {"Zn": 0.095, "Si": 0.078, "As": 0.079, "P": 0.079}, "rms_displacement_along_one_axis_at_0_K_Å": {"Zn": 0.046, "Si": 0.047, "As": 0.039, "P": 0.047}, "rms_displacement_by_axis_at_298_K_Å": {"Zn": {"a": 0.095, "b": 0.095, "c": 0.097}, "Si": {"a": 0.079, "b": 0.079, "c": 0.077}, "As": {"a": 0.078, "b": 0.078, "c": 0.082}, "P": {"a": 0.079, "b": 0.079, "c": 0.076}}}, "structure": {"cell": {"a": 7.771, "b": 7.766, "c": 6.576, "beta": 125.75}, "sites": [["Zn", "4a", 0, 0.1338, 0], ["Si", "4a", 0.0137, 0.3803, 0.4998], ["As", "4a", 0.1403, 0.1307, 0.7499], ["P", "4a", 0.1256, 0.3842, 0.2502]], "relaxed_in": "r²SCAN", "starting_structure": "a calculated one from the Open Quantum Materials Database"}, "ground_state": {"method": "r²SCAN", "program": "dft", "energy_above_hull_meV_per_atom": 4, "magnetic_order": "none"}, "notes_on_the_results": {"notes": ["For the interpolation, each force constant, apart from the dipoles' part, which is summed by Ewald's method, is shared among its pair's periodic images, with weights that fall as the seventh power of their distance, and the shares are then adjusted to meet Born and Huang's conditions of rotational invariance and zero stress. That leaves the modes at the superlattice's own wavevectors as they were calculated.", "The zone's boundary is listed only where a wave doubles the cell. The softest mode there has 53% of its kinetic energy on Zn and 41% on As. Zn moves furthest.", "The dispersion's lines are in the reciprocal axes of the conventional cell, and run from Γ up to the wave that doubles the primitive cell. A point with * is interpolated, which is least sure for the lowest branches, and can make a real mode imaginary, or an imaginary one real. At ζ = 0 the longitudinal modes have their shift for that direction."]}, "run_times": {"this_property": ["r²SCAN single point, 25 runs (8 atoms, 128 k-points): 19 to 33 s each on 4 vCPUs (AMD EPYC), summing to 11 min.", "r²SCAN single point, 86 runs (16 atoms, 64 k-points): 12 to 25 s each on 16 vCPUs (AMD EPYC), summing to 23 min.", "r²SCAN DFPT permittivity and Born charges with their ground state (8 atoms, 128 k-points, 432-point k-mesh for the density and further k-points of its own for the field's response): 2.7 min on 16 vCPUs (Intel Xeon).", "phonopy, phonon spectrum and thermal properties from given force constants (8 atoms): 3 s on 4 vCPUs (AMD EPYC).", "phonopy, phonon spectrum and thermal properties from given force constants (8 atoms): 13 s on 1 vCPU (Intel Xeon).", "phonopy, phonon density of states from given force constants (8 atoms): 5 s on 1 vCPU (Intel Xeon).", "phonopy, phonon dispersion from given force constants (8 atoms): 1 s on 1 vCPU (Intel Xeon).", "Together these used 7.7 vCPU-hours."]}}